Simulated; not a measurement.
{"formula": "Pd4Bi3", "space_group": "I4/mmm", "property": "optical response and colour of a metal", "method": {"name": "r²SCAN", "program": "dft", "known_error": "In our tests on 21 metals, its reflectance near 633 nm missed the measured one by 4 percentage points in the median, but by 19 to 28 in copper, TiN and AuAl₂, and in an earlier test by 38 in VN."}, "notes": ["The spectrum is that of independent particles, without local fields or spin–orbit coupling. The free electrons' damping isn't calculated, but taken as 0.1 eV. The transitions between bands are smeared by 0.1 eV, and their lifetimes, which would smooth peaks and dips, are left out.", "A reflectance is a flat surface's at normal incidence, and the colour is that of its mirror reflection in daylight. They and ε are means over polarisations. The film is free-standing and has that mean ε, and the sunlight is AM1.5G. The sphere is far smaller than the wavelength, and a value for a range is a mean over photon energy.", "The lowest plasmon is taken as the first energy at which ε₁ rises through zero with an ε₂ under 2, or under 5 if that zero is sharp. The strongest peak of energy loss can lie far higher. Over 8 eV ε₁ often grazes zero, so the plasmon can be many eV wide, and another zero could have counted. Its energy hasn't been tested against measurement."], "values": {"unscreened_plasma_energy_of_free_electrons_eV": 5.34, "least_unscreened_plasma_energy_over_polarisations_eV": 4.68, "polarisation_of_plasmon_and_onset": "across c", "lowest_plasmon_eV": 10.37, "interband_onset_eV": null, "reflectance_percent": {"450 nm": 52, "550 nm": 61, "633 nm": 67, "650 nm": 67}, "permittivity_at_633_nm": {"ε1": -12, "ε2": 21}, "interband_ε2": {"0.5 eV": 114, "0.75 eV": 69, "1 eV": 42, "1.25 eV": 28, "1.5 eV": 24, "2 eV": 19, "3 eV": 13, "5 eV": 8.8}, "plasmonic_quality_−ε1/ε2_at_633_nm": 0.58, "colour_CIELAB": {"L*": 82, "a*": 2, "b*": 8, "C*": 9}, "sunlight_absorbed_by_an_opaque_piece_percent": 33, "daylight_through_a_10_nm_film_percent": 26, "width_of_hyperbolic_range_eV": 0.0, "absorption_of_a_small_sphere_in_water_um2_per_um3": {"400 to 700 nm": 17, "700 to 1350 nm": 4.1}, "mean_interband_ε2_from_800_to_2500_nm": 51}, "structure": {"cell": {"a": 3.567, "c": 22.155}, "sites": [["Pd", "4e", 0, 0, 0.2832], ["Pd", "4e", 0, 0, 0.4218], ["Bi", "2a", 0, 0, 0], ["Bi", "4e", 0, 0, 0.1541]], "relaxed_in": "r²SCAN", "starting_structure": "a calculated one from the Alexandria database"}, "ground_state": {"method": "r²SCAN", "program": "dft", "energy_above_hull_meV_per_atom": 85, "magnetic_order": "none"}, "notes_on_the_results": {"notes": ["The free electrons' plasma energy is 5.34 eV (5.6 across c and 4.7 along c). The plasmon is given for light polarised across c, where the crystal conducts best. With the transitions between bands, the lowest plasmon lies at 10.37 eV, where that polarisation's ε₁ rises through zero and ε₂, with the free electrons' part, is 2.0.", "For light polarised across c, the ε₂ of the transitions between bands is already over 1 at 0.3 eV, the lowest energy that is looked at, so no onset is given. A clear window, in which it stays under 1 just above the plasmon, is looked for only where the plasmon lies under 5 eV.", "At 633 nm, depending on the polarisation, it reflects 69% across c and 63% along c, a contrast of 6 points.", "The absorption of a small sphere of it in water has no strong, clear peak between 0.5 and 5 eV, but rises to 60 μm² per μm³ by 5 eV. The sphere's plasmon needs ε₁ near −3.5 and a small ε₂.", "From 4.04 eV to 4.28 eV, ε₁ is negative for one polarisation and positive for another. But to count as hyperbolic it has to be larger in size than ε₂ in both, and no such range is 0.05 eV wide. Within that stretch it comes nearest at 4.12 eV, where ε is −2.4 + 11i across c and 0.40 + 11i along c."]}, "run_times": {"this_property": ["r²SCAN single point with independent-particle optics (7 atoms, 576 k-points, 121 bands, k·p interpolation between the k-points): 90 s on 4 vCPUs (AMD EPYC)."]}}